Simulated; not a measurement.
{"formula": "Ga3AlAs4", "space_group": "P-43m", "property": "a dopant's or impurity's charge states, levels and formation energy", "of": {"defect": "K on Ga's site"}, "series": ["Guests on Ga's site in Ga3AlAs4 (P-43m)", "K on Ga's site in different crystals"], "results": {"r²SCAN": {"method": {"name": "r²SCAN supercell at one k-point, searched from several starting structures in PBEsol, corrected for its size, and set against HSE06's band edges, with the energies of the states that are stable or nearly so from a larger supercell of 96 atoms at four k-points", "program": "VASP 6.6.1 for the supercells and the alignment of the band edges, and our DFT code for the host's permittivities, gap in HSE06 and competing phases, with our own scripts for the search, the relaxations and the size correction", "known_error": "As it's run here, against 16 measured levels of s and p elements on a site (12 in Si or Ge), this method was 0.09 eV off on average, or 7% of the gap (34% at worst), where guessing mid-gap is 31% off. That passed our mark. It gave no value for 2 more. The tests of the method as it's run here weren't blind: the calculation, and our rules for which values count, were refined after results on those cases had been seen, though nothing was fitted to them. Formation energies were checked only for 8 interstitial 3d metals in Si, and were 0.43 eV (16%) from measured ones on average, and mostly too low.", "formation_energies": "They are VASP's, all raised by 0.01 eV, which is our DFT code's difference from it on single points at a charge of −1, each with its own elements. That is because VASP's PAW files here are lighter."}, "values": {"host_band_gap_in_HSE06_eV": 1.67, "stable_charges": [1, 0, -1, -2], "transition_levels": [{"charges": "+1/0", "above_valence_band_eV": 0.19, "below_conduction_band_eV": 1.48}, {"charges": "0/-1", "above_valence_band_eV": 0.57, "below_conduction_band_eV": 1.1}, {"charges": "-1/-2", "above_valence_band_eV": 0.87, "below_conduction_band_eV": 0.8}], "formation_energy_with_fermi_level_at_valence_band_top_eV": {"+3": 4.55, "+2": 3.9, "+1": 3.58, "0": 3.76, "-1": 4.34, "-2": 5.21}, "formation_energy_with_fermi_level_in_mid_gap_eV": 3.5, "growth_for_these_energies": {"favours_the_defect": "most", "chemical_potentials_from_elements_at_0_K_eV": {"K": -1.08, "Ga": -0.71}, "in_equilibrium_with": ["solid GaAs from the Materials Project", "solid K₃As₇ from the Materials Project", "solid K₂Ga₂As₃ from the Materials Project"]}, "unpaired_electrons": {"+1": null, "0": 2, "-1": 1, "-2": 0}, "capture_of_a_carrier": {"check_of_the_relaxation_energy": {"method": "r²SCAN in VASP, on its own structures, corrected for each cell's size", "in_the_first_supercell_at_one_k_point_eV": 0.2, "in_96_atoms_with_four_k_points_eV": 0.19}, "charge_before": -2, "captures": "hole", "zero_phonon_line_eV": 0.87, "relaxation_energy_eV": 0.2, "mean_phonon_energy_meV": 19, "huang_rhys_factor": null, "classical_barrier_to_nonradiative_capture_eV": 0.56, "emission_peak_if_radiative_eV": 0.67, "emission_width_at_300_K_eV": 0.25}}, "bader_charges": {"method": "Bader's partition of r²SCAN's density in our DFT code, on VASP's structures and spins, in units of e. They are usually much smaller than formal charges.", "by_the_cell's_charge": {"+1": {"guest": 0.75, "atom_that_it_replaces": 0.77, "nearest_neighbours": [{"element": "Ga", "count": 2, "mean_charge": 0.75, "in_the_perfect_crystal": 0.77}, {"element": "Al", "count": 1, "mean_charge": 2.09, "in_the_perfect_crystal": 2.1}, {"element": "As", "count": 4, "mean_charge": -1.02, "in_the_perfect_crystal": -1.1}]}, "0": {"guest": 0.74, "atom_that_it_replaces": 0.77, "nearest_neighbours": [{"element": "As", "count": 4, "mean_charge": -1.09, "in_the_perfect_crystal": -1.1}]}, "−1": {"guest": 0.72, "atom_that_it_replaces": 0.77, "nearest_neighbours": [{"element": "As", "count": 4, "mean_charge": -1.19, "in_the_perfect_crystal": -1.1}]}, "−2": {"guest": 0.72, "atom_that_it_replaces": 0.77, "nearest_neighbours": [{"element": "Ga", "count": 2, "mean_charge": 0.68, "in_the_perfect_crystal": 0.77}, {"element": "Al", "count": 1, "mean_charge": 2.05, "in_the_perfect_crystal": 2.1}, {"element": "As", "count": 4, "mean_charge": -1.24, "in_the_perfect_crystal": -1.1}]}}}, "second_code": {"method": "Our DFT code repeated the stable states in r²SCAN as single points on VASP's structures and spins, with its own PAW files and its own energies of the elements. It then searched each for a lower electronic state, with the spin free and the atoms held. The structures, the band edges, any change in a larger supercell and any hydrogen-like estimate are taken from the first calculation, so those aren't checked.", "levels_above_valence_band": {"(+1/0)": {"VASP_eV": 0.19, "dft_eV": 0.19, "difference_as_percent_of_the_gap": 0.0}, "(0/−1)": {"VASP_eV": 0.57, "dft_eV": 0.57, "difference_as_percent_of_the_gap": 0.2}, "(−1/−2)": {"VASP_eV": 0.87, "dft_eV": 0.87, "difference_as_percent_of_the_gap": -0.1}}, "formation_energy_from_the_elements_in_mid_gap": {"VASP_eV": 3.12, "dft_eV": 3.13, "difference_as_percent": 0.3}, "search_by_charge": {"+1": "It found no state more than 0.05 eV lower.", "0": "It found no state more than 0.05 eV lower.", "−1": "It found no state more than 0.05 eV lower.", "−2": "It found no state more than 0.05 eV lower."}}, "g0w0": {"method": "Our DFT code ran G₀W₀ from r²SCAN, without spin–orbit coupling, on the host's own cell, with a k-mesh of 3×3×3, and on the defect's closed shells, with the supercell's 48 sites and one k-point. A closed shell's quasiparticle gives the level with the atoms held, and our own code corrects that for the cell's size, taking its charge as a point. VASP's energy of the relaxation that follows is added where an electron leaves, and subtracted where one arrives. A level that takes several electrons at once is the mean of its steps. These levels weren't converged in the cell's size or checked against measurements, and a d or f level can depend strongly on the functional from which G₀W₀ starts.", "host's_gap_eV": 1.77, "levels": {"(−1/−2)": {"r²SCAN's_level_as_percent_of_HSE06's_gap": 52, "G₀W₀'s_level_above_its_valence_band_eV": 0.97, "as_percent_of_its_gap": 55, "steps": [{"from_charge": -2, "to_charge": -1, "G₀W₀'s_level_with_the_atoms_held_eV": 0.75, "r²SCAN's_relaxation_energy_eV": 0.2, "change_in_a_larger_supercell_eV": 0.02}]}}}}, "HSE06": {"method": {"name": "HSE06 supercell at one k-point, with the atoms relaxed from where r²SCAN left them after a search in PBEsol, and also from where the other hybrid did, and corrected for its size, with r²SCAN's changes of energy in a larger supercell of 96 atoms at four k-points", "program": "Our DFT code, after the semilocal runs in VASP 6.6.1, with our own scripts for the search, the relaxations and the size correction", "known_error": "As it's run here, against 18 measured levels of s and p elements on a site (13 in Si or Ge), this method was 0.08 eV off on average, or 9% of the gap (36% at worst), and mostly too high, where guessing mid-gap is 32% off. That passed our mark. The tests of the method as it's run here weren't blind: the calculation, and our rules for which values count, were refined after results on those cases had been seen, though nothing was fitted to them."}, "values": {"host_band_gap_eV": 1.67, "stable_charges": [1, 0, -1, -2], "transition_levels": [{"charges": "+1/0", "above_valence_band_eV": 0.28, "below_conduction_band_eV": 1.4}, {"charges": "0/-1", "above_valence_band_eV": 0.63, "below_conduction_band_eV": 1.04}, {"charges": "-1/-2", "above_valence_band_eV": 0.77, "below_conduction_band_eV": 0.9}], "capture_of_a_carrier": {"check_of_the_relaxation_energy": {"method": "r²SCAN in VASP, on its own structures, corrected for each cell's size", "in_the_first_supercell_at_one_k_point_eV": 0.31, "in_96_atoms_with_four_k_points_eV": 0.35}, "charge_before": -1, "captures": "electron", "zero_phonon_line_eV": 0.9, "relaxation_energy_eV": 0.35, "mean_phonon_energy_meV": null, "huang_rhys_factor": null, "classical_barrier_to_nonradiative_capture_eV": null, "emission_peak_if_radiative_eV": 0.55, "emission_width_at_300_K_eV": null}}}, "DD-RSH-CAM": {"method": {"name": "DD-RSH-CAM supercell at one k-point, with the atoms relaxed from where r²SCAN left them after a search in PBEsol, and corrected for its size, with r²SCAN's changes of energy in a larger supercell of 96 atoms at four k-points", "program": "Our DFT code, after the semilocal runs in VASP 6.6.1, with our own scripts for the search, the relaxations and the size correction", "known_error": "As it's run here, against 16 measured levels of s and p elements on a site (13 in Si or Ge), this method was 0.10 eV off on average, or 10% of the gap (42% at worst), and mostly too high, where guessing mid-gap is 31% off. That passed our mark. It gave no value for 2 more. The tests of the method as it's run here weren't blind: the calculation, and our rules for which values count, were refined after results on those cases had been seen, though nothing was fitted to them."}, "values": {"host_band_gap_eV": 1.89, "stable_charges": [1, 0, -1, -2], "transition_levels": [{"charges": "+1/0", "above_valence_band_eV": 0.35, "below_conduction_band_eV": 1.54}, {"charges": "0/-1", "above_valence_band_eV": 0.66, "below_conduction_band_eV": 1.23}, {"charges": "-1/-2", "above_valence_band_eV": 0.84, "below_conduction_band_eV": 1.05}], "capture_of_a_carrier": {"check_of_the_relaxation_energy": {"method": "r²SCAN in VASP, on its own structures, corrected for each cell's size", "in_the_first_supercell_at_one_k_point_eV": 0.31, "in_96_atoms_with_four_k_points_eV": 0.35}, "charge_before": -1, "captures": "electron", "zero_phonon_line_eV": 1.05, "relaxation_energy_eV": 0.36, "mean_phonon_energy_meV": null, "huang_rhys_factor": null, "classical_barrier_to_nonradiative_capture_eV": null, "emission_peak_if_radiative_eV": 0.69, "emission_width_at_300_K_eV": null}}}}, "agreement": "The functionals r²SCAN, HSE06 and DD-RSH-CAM agree that this defect can turn positive (a donor level) or negative (an acceptor level), and that it is stable at a charge of +1, 0, −1 and −2. A level counts here however deep it is, and needn't dope the crystal. Of the levels that can be compared, (+1/0) differs most: r²SCAN, HSE06 and DD-RSH-CAM put it 11%, 17% and 19% of the way up their gaps, and differ by 8% of the gap. These results aren't independent: the hybrids start from r²SCAN's structures and spins, or from each other's, and try no other charge, and r²SCAN takes HSE06's band edges. At a charge of +1 their spins differ, with a net moment of 3 μB in r²SCAN, 1 μB in HSE06 and 1 μB in DD-RSH-CAM.", "formation_energy_from_the_elements_in_mid_gap": {"about": "The guest comes from its element at 0 K, and any atom that it replaces returns to its own, so no compound limits their chemical potentials. The Fermi level is in the middle of HSE06's gap, and each method has its own lowest charge there. The elements have r²SCAN's structures and magnetic orders in each method, but for weak moments and moves worth under 0.05 eV, and any change that r²SCAN found in a larger supercell is added in each. Unless it's noted otherwise, the r²SCAN and rev-vdW-DF2 values are VASP's, shifted by our DFT code's difference from it on single points in r²SCAN. The HSE06 value comes from the same code and supercells as its levels, with no dispersion forces. The rev-vdW-DF2 value comes from single points in VASP on r²SCAN's structures and spins, at each charge within 0.5 eV of the lowest in r²SCAN. HSE06's and rev-vdW-DF2's formation energies haven't been checked against measurements. The charge in mid-gap is −1 in r²SCAN, −2 in HSE06, −2 in rev-vdW-DF2.", "r²SCAN": {"program": "VASP, shifted towards our DFT code", "charge": -1, "energy_eV": 3.13}, "HSE06": {"program": "our DFT code", "charge": -2, "energy_eV": 3.47, "by_charge_with_fermi_level_at_valence_band_top_eV": {"+1": 3.46, "0": 3.74, "−1": 4.37, "−2": 5.14}}, "rev-vdW-DF2": {"program": "VASP, shifted towards our DFT code", "charge": -2, "energy_eV": 2.88}, "agreement": {"on_the_sign": "they agree", "spread_eV": 0.59, "spread_as_percent_of_the_mean_size": 19}}, "explaining_quantities": {"about": "These are for the first supercell, and the charges that came out stable, except those whose energy is only an estimate. Each functional relaxes from the last one's structure, and stops once it's predicted to gain under 8 meV more (16 in r²SCAN, after its first step), so distances may be a few hundredths of an Å off its own minimum, or still the last one's. One k-point can split bonds that should be equal, by as much as 6% for a soft centre in a narrow gap, and so a splitting of that size doesn't show a real distortion. A guest's move off its site may be false too. Orbitals are Kohn–Sham ones at the supercell's one k-point, which misses the band edges, and count from that functional's own valence-band top with no correction for the cell's charge, so they aren't transition levels. The nearest atoms needn't all be bonded.", "host_band_edges_on_r²SCAN's_structure_with_the_mean_potentials_aligned": {"r²SCAN": {"valence_band_top_eV": 0.0, "conduction_band_bottom_eV": 1.28}, "HSE06": {"valence_band_top_eV": -0.18, "conduction_band_bottom_eV": 1.49}}, "host_static_permittivity_in_r²SCAN_principal_values": [12.6, 12.6, 12.6], "r²SCAN": {"moments_and_shares": "within VASP's atomic spheres", "nearest_atoms_of_the_replaced_atom_Å": {"As": [2.46, 2.46, 2.46, 2.46]}, "by_charge": {"+1": {"is_settled": false, "nearest_atoms_Å": {"As": [2.92, 2.94, 2.95, 3.15], "Ga": [3.44, 3.48], "Al": [3.51]}, "guest_off_its_site_Å": 0.86, "largest_move_of_a_host_atom_Å": 0.7, "the_cell's_moment_μB": 3, "moment_on_the_guest_μB": 0.11, "highest_filled_orbital": {"eV": -0.42, "percent_on_the_guest": 3}, "lowest_empty_orbital": {"eV": 0.17, "percent_on_the_guest": 13}}, "0": {"nearest_atoms_Å": {"As": [2.87, 2.87, 3.03, 3.04], "Al": [3.56], "Ga": [3.57, 3.59]}, "guest_off_its_site_Å": 0.88, "largest_move_of_a_host_atom_Å": 0.82, "the_cell's_moment_μB": 2, "moment_on_the_guest_μB": 0.08, "highest_filled_orbital": {"eV": -0.25, "percent_on_the_guest": 4}, "lowest_empty_orbital": {"eV": 0.44, "percent_on_the_guest": 12}}, "-1": {"nearest_atoms_Å": {"As": [2.85, 2.85, 3.06, 3.07], "Ga": [3.5, 3.52, 3.52, 3.56]}, "guest_off_its_site_Å": 0.96, "largest_move_of_a_host_atom_Å": 0.85, "the_cell's_moment_μB": 1, "moment_on_the_guest_μB": 0.02, "highest_filled_orbital": {"eV": 0.16, "percent_on_the_guest": 10}, "lowest_empty_orbital": {"eV": 0.59, "percent_on_the_guest": 4}}, "-2": {"nearest_atoms_Å": {"As": [2.89, 2.93, 2.96, 2.97], "Al": [3.44], "Ga": [3.46, 3.51]}, "guest_off_its_site_Å": 0.87, "largest_move_of_a_host_atom_Å": 1.3, "the_cell's_moment_μB": 0, "highest_filled_orbital": {"eV": 0.25, "percent_on_the_guest": 4}, "lowest_empty_orbital": {"eV": 1.98, "percent_on_the_guest": 1}}}}, "HSE06": {"moments_and_shares": "Hirshfeld's and Voronoi's, in our DFT code", "nearest_atoms_of_the_replaced_atom_Å": {"As": [2.46, 2.46, 2.46, 2.46]}, "by_charge": {"+1": {"nearest_atoms_Å": {"As": [2.95, 2.97, 3.07, 3.08], "Al": [3.4], "Ga": [3.47, 3.64]}, "guest_off_its_site_Å": 1.05, "largest_move_of_a_host_atom_Å": 1.22, "the_cell's_moment_μB": 1, "moment_on_the_guest_μB": 0.05, "highest_filled_orbital": {"eV": -0.36, "percent_on_the_guest": 3}, "lowest_empty_orbital": {"eV": 0.87, "percent_on_the_guest": 6}}, "0": {"nearest_atoms_Å": {"As": [2.87, 2.88, 2.99, 3.0], "Al": [3.58], "Ga": [3.58]}, "guest_off_its_site_Å": 0.85, "largest_move_of_a_host_atom_Å": 0.82, "the_cell's_moment_μB": 2, "moment_on_the_guest_μB": 0.12, "highest_filled_orbital": {"eV": -0.34, "percent_on_the_guest": 3}, "lowest_empty_orbital": {"eV": 0.82, "percent_on_the_guest": 7}}, "-1": {"nearest_atoms_Å": {"As": [2.85, 2.86, 3.0, 3.02], "Ga": [3.52, 3.54, 3.54]}, "guest_off_its_site_Å": 0.92, "largest_move_of_a_host_atom_Å": 0.84, "the_cell's_moment_μB": 1, "moment_on_the_guest_μB": 0.05, "highest_filled_orbital": {"eV": 0.26, "percent_on_the_guest": 6}, "lowest_empty_orbital": {"eV": 0.88, "percent_on_the_guest": 5}}, "-2": {"nearest_atoms_Å": {"As": [2.9, 2.9, 2.93, 2.94], "Al": [3.45], "Ga": [3.48, 3.52]}, "guest_off_its_site_Å": 0.84, "largest_move_of_a_host_atom_Å": 1.28, "the_cell's_moment_μB": 0, "highest_filled_orbital": {"eV": 0.2, "percent_on_the_guest": 4}, "lowest_empty_orbital": {"eV": 2.33, "percent_on_the_guest": 1}}}}, "DD-RSH-CAM": {"moments_and_shares": "Hirshfeld's and Voronoi's, in our DFT code", "nearest_atoms_of_the_replaced_atom_Å": {"As": [2.46, 2.46, 2.46, 2.46]}, "by_charge": {"+1": {"nearest_atoms_Å": {"As": [2.93, 2.96, 3.05, 3.06], "Al": [3.4], "Ga": [3.46, 3.63]}, "guest_off_its_site_Å": 1.05, "largest_move_of_a_host_atom_Å": 1.21, "the_cell's_moment_μB": 1, "moment_on_the_guest_μB": 0.05, "highest_filled_orbital": {"eV": -0.34, "percent_on_the_guest": 3}, "lowest_empty_orbital": {"eV": 0.92, "percent_on_the_guest": 6}}, "0": {"nearest_atoms_Å": {"As": [2.87, 2.87, 2.97, 2.98], "Al": [3.57], "Ga": [3.57]}, "guest_off_its_site_Å": 0.87, "largest_move_of_a_host_atom_Å": 0.82, "the_cell's_moment_μB": 2, "moment_on_the_guest_μB": 0.12, "highest_filled_orbital": {"eV": -0.33, "percent_on_the_guest": 3}, "lowest_empty_orbital": {"eV": 0.87, "percent_on_the_guest": 7}}, "-1": {"nearest_atoms_Å": {"As": [2.85, 2.85, 3.01, 3.02], "Ga": [3.51, 3.53, 3.53]}, "guest_off_its_site_Å": 0.93, "largest_move_of_a_host_atom_Å": 0.84, "the_cell's_moment_μB": 1, "moment_on_the_guest_μB": 0.05, "highest_filled_orbital": {"eV": 0.25, "percent_on_the_guest": 6}, "lowest_empty_orbital": {"eV": 1.0, "percent_on_the_guest": 5}}, "-2": {"nearest_atoms_Å": {"As": [2.89, 2.89, 2.92, 2.92], "Al": [3.44], "Ga": [3.47, 3.51]}, "guest_off_its_site_Å": 0.86, "largest_move_of_a_host_atom_Å": 1.29, "the_cell's_moment_μB": 0, "highest_filled_orbital": {"eV": 0.23, "percent_on_the_guest": 4}, "lowest_empty_orbital": {"eV": 2.37, "percent_on_the_guest": 1}}}}}, "structure": {"host": {"relaxed_in": "r²SCAN", "relaxed_by": "our DFT code", "cell": {"a": 5.671}, "sites": [["Ga", "3c", 0, 0.5, 0.5], ["Al", "1a", 0, 0, 0], ["As", "4e", 0.2498, 0.2498, 0.2498]], "starting_structure": "an ordered model of a disordered alloy, made by putting other elements into a structure from the Materials Project or the Crystallography Open Database and relaxing it with the learned potential PET-OMat"}, "defect_in_r²SCAN": {"supercell_vectors_Å": [[-5.671, -5.671, 5.671], [-5.671, 5.671, 5.671], [-5.671, 0.0, -11.342]], "the_16_nearest_atoms_from_the_guest_by_charge_Å": {"+1, not settled": [["As", -1.24, -2.31, 1.28], ["As", -1.22, 1.31, -2.33], ["As", 2.34, 1.3, 1.25], ["As", 1.85, -1.79, -1.81], ["Ga", -2.41, -0.47, 2.42], ["Ga", -2.39, 2.48, -0.51], ["Al", 0.54, 2.48, 2.42], ["As", -0.88, 0.96, 3.71], ["As", -3.71, 0.97, 0.91], ["As", -0.9, 3.8, 0.93], ["Ga", -2.36, -3.4, -0.57], ["Al", 0.62, -3.39, 2.41], ["Ga", -2.36, -0.51, -3.45], ["Ga", 3.47, -0.52, 2.39], ["Al", 0.6, 2.46, -3.43], ["Ga", 3.49, 2.45, -0.54]], "0": [["As", 1.93, 0.94, 1.91], ["As", -1.89, 0.92, -1.95], ["As", -1.37, -2.33, 1.35], ["As", 1.38, -2.31, -1.41], ["Al", -0.01, 2.03, 2.93], ["Ga", -2.94, 2.01, -0.02], ["Ga", 2.97, 2.01, -0.04], ["Al", 0.04, 2.02, -2.98], ["As", -1.38, 3.33, 1.36], ["As", 1.4, 3.33, -1.42], ["Ga", -2.81, -1.01, 2.76], ["Ga", 2.83, -1.01, -2.82], ["Ga", 2.94, -1.02, 2.9], ["Ga", -2.92, -1.01, -2.97], ["As", -1.43, 0.49, 4.18], ["As", -4.24, 0.49, 1.39]], "-1": [["As", -0.88, 1.9, -1.93], ["As", -0.85, -1.95, 1.91], ["As", 2.35, 1.35, 1.41], ["As", 2.34, -1.45, -1.35], ["Ga", -1.94, 2.92, 0.01], ["Ga", -1.93, -0.04, -2.94], ["Ga", -1.95, -0.06, 2.94], ["Ga", -1.93, -2.99, 0.02], ["As", -3.26, 1.36, 1.39], ["As", -3.25, -1.45, -1.4], ["Al", 1.05, 2.78, 2.83], ["Al", 1.06, -2.87, -2.81], ["Al", 1.05, 2.89, -2.91], ["Al", 1.03, -2.98, 2.95], ["As", -0.44, 1.38, 4.23], ["As", -0.46, 4.2, 1.47]], "-2": [["As", 1.75, 1.58, 1.67], ["As", -1.93, 0.86, -2.03], ["As", -1.89, -2.09, 0.91], ["As", 0.95, -2.05, -1.93], ["Al", -0.41, 2.39, 2.44], ["Ga", 2.47, 2.37, -0.5], ["Ga", 2.47, -0.6, 2.43], ["Ga", -3.26, 2.23, -0.58], ["Ga", -3.27, -0.68, 2.29], ["Al", -0.5, 2.26, -3.34], ["Ga", 2.39, -0.69, -3.3], ["As", -1.83, 3.65, 0.89], ["As", -1.84, 0.83, 3.68], ["Al", -0.53, -3.44, 2.34], ["Ga", 2.38, -3.44, -0.59], ["As", 0.94, 3.67, -1.91]]}}}, "notes": {"on all the methods": ["Charges from +4 to −2 were calculated, in a supercell of 48 atoms whose images lie 9.8 Å apart. There, at one mean-value k-point, away from Γ, VASP relaxed 101 defect structures with PBEsol, and then, with r²SCAN, the best at each charge that the defect held. A relaxation stops, often at its first step in the second functional, once it is predicted to gain under 4 meV more in the first or 8 meV in the second (16 after its first step), and that gain is counted. One that runs out of steps may have up to 50 meV left. The size correction (after Kumagai and Oba) uses a static permittivity of 12.6. Of the structures in PBEsol, 52 began from random distortions, at charges of +2, +1, 0, −1 and −2. Where PBEsol left other forms near the best there, the lowest few were relaxed in r²SCAN too. Last, 19 in PBEsol began from the best structure of a nearby charge. That stage found no clearly lower state that is counted. Since the first supercell's size can decide between close structures, six more of them, at charges of 0, −1 and −2, were relaxed in r²SCAN in a larger one too. No clearly lower state came of that.", "Only the nearest neighbours are listed, so longer bonds may be left out.", "Every value leaves out spin–orbit coupling, which in r²SCAN narrows the host's gap by 0.10 eV (8%).", "The host was relaxed with its symmetry kept. On a coarser k-mesh that both codes took, VASP's gap with the supercell's PAW files differs from our DFT code's in HSE06 by −0.017 eV (−1.0%), and in DD-RSH-CAM by −0.084 eV (−4.5%). The conduction-band bottom is set by our DFT code's gap, so depths below it from VASP's cells would change by as much against VASP's own.", "DD-RSH-CAM's share of exact exchange comes from the electronic permittivity in r²SCAN, and wasn't made self-consistent. Fitted to the screening in the random-phase approximation on r²SCAN's bands, its inverse range is 1.20 Å⁻¹.", "The search can still miss a lower structure. In 91 settled defects of a random sample, twelve further random starting structures at each charge that they held lowered the least energy at some Fermi level by over 0.1 eV in 11, in r²SCAN's first supercell. The median of those falls was 0.4 eV (17% of the gap), and the largest 1.9 eV. Counting unstable charges too, 27 of 424 states fell by over 0.1 eV. This record's values include no such further random structures.", "To scale any error here, 0.1 eV is 6% of this crystal's gap in HSE06. The tests and other runs of ours that the methods' notes cite mostly used earlier builds of the programs."], "on r²SCAN": ["Aligned by the mean electrostatic potential, HSE06's valence-band top lies 0.18 eV below r²SCAN's, and its conduction-band bottom 0.21 eV above r²SCAN's, whose gap is 1.28 eV with the supercell's settings. Unless it is said below, a deep level stays put while those edges move, so its depth changes by that edge's shift.", "With r²SCAN, VASP also relaxed the states that are stable or nearly so in a larger supercell, of 96 atoms whose images lie 13.9 Å apart, and corrected them likewise. That changed their energies by −0.12 eV at +1, +0.01 eV at 0, +0.01 eV at −1, +0.02 eV at −1 with the hole trapped and +0.03 eV at −2. In that cell they and the perfect crystal were last relaxed with four k-points in place of one, which by itself changed their energies by up to 0.13 eV, except that a state with a trapped or a widely spread carrier kept one, and takes that change from a state without it. The results include those changes, while the structures and the relaxation that follows a capture are the first cell's. Any other charge takes the change of the nearest one that was repeated without a trapped carrier. Counting from the valence-band top, the first cell alone gave (+1/0) at 0.06 eV; (0/−1) at 0.58 eV; (−1/−2) at 0.85 eV. A still larger cell might move (+1/0) by up to as much again, either way.", "At a charge of −2, it has 4 As at 2.89 to 2.97 Å, 1 Al at 3.44 Å and 2 Ga at 3.46 to 3.51 Å, where Ga had 4 As at 2.46 Å, and lies 0.9 Å off the site, and one As atom has moved 1.3 Å away from the defect's site. At a charge of −1, with one unpaired electron and 62% of the atoms' spin on two As, it has 4 As at 2.85 to 3.07 Å, where Ga had 4 As at 2.46 Å, and lies 1.0 Å off the site, and 2 As atoms have moved 0.8 to 0.9 Å away from the defect's site. At a charge of 0, with two unpaired electrons and 58% of the atoms' spin on two As, it has 4 As at 2.87 to 3.04 Å, where Ga had 4 As at 2.46 Å, and lies 0.9 Å off the site, and 2 As atoms have moved 0.8 Å away from the defect's site. At a charge of +1, with three unpaired electrons and 59% of the atoms' spin on three As, it has 4 As at 2.92 to 3.15 Å, 2 Ga at 3.44 to 3.48 Å and 1 Al at 3.51 Å, where Ga had 4 As at 2.46 Å, and lies 0.9 Å off the site, and 3 As atoms have moved 0.6 to 0.7 Å away from the defect's site.", "These energies put the crystal 3 meV per atom above its competing phases of other formulas, which is within the functional's error, so it is taken as level with them, which narrows the chemical potentials' range or fixes them.", "At a charge of −2 the defect can capture a hole from the valence-band top, which frees 0.87 eV. The atoms then move, by 9.9 amu^½ Å in mass-weighted distance, and give 0.20 eV to phonons, so the emission peaks at 0.67 eV. Of that relaxation, 0.02 eV is the correction for the cell's size, mostly for the ions' polarisation beyond it. The motion and its forces are only those within the cell. By the forces that set off that motion, the phonons' mean energy is 19 meV. That makes the band 0.15 eV wide at half its height in the cold, and 0.25 eV at 300 K. The two states' parabolas cross 0.56 eV up, which is the classical barrier to capture without light. Any error in HSE06's gap passes into these energies. Stiff modes rule the phonons' mean energy, and far softer ones the atoms' motion, so that Huang–Rhys factor can't be trusted. In our tests of an earlier version of this method in GaN, emission peaks were 0.15 to 0.9 eV too low, or 4 to 26% of its gap.", "The spin isn't settled, since in the first supercell, with one unpaired electron the charge of +1 lies only about 0.01 eV higher than with three.", "With the Fermi level at the valence-band top, the formation energy is 5.61 eV at a charge of +4. By these runs that charge is never stable, and in a larger cell the defect may not keep it.", "The supercell's shape and volume were held, and the strain around this K reaches its images, so the formation energies may be too high or too low.", "The chemical potentials rest on energies at 0 K in r²SCAN, by our DFT code, of the elements, the host and any competing phases, each relaxed within its symmetry and searched for lower magnetic states in small cells. Those phases were picked from lists of known and predicted crystals by earlier calculations and learned potentials' estimates, so one may have been missed. Unmeasured cells that seem to be only the host with a little of the guest weren't counted.", "The potentials depend on a compound of which our lists have no measured structure. If it isn't really so stable, the defect would usually cost less."], "on HSE06": ["Our DFT code then relaxed the perfect cell and twelve of the defect's structures in HSE06, on the same lattice. The perfect cell's atoms hardly moved. The valence-band top and the gap of 1.67 eV are HSE06's by our DFT code for the crystal's own cell, whose atoms were relaxed likewise, but on a k-mesh and with its symmetry kept. That hardly changed the gap.", "At each structure's end our DFT code searched for a lower electronic state, with the net spin free. The atoms were held in that search, so it can miss a state that is lower only once they have moved. For the states that count it found none more than 0.03 eV lower.", "At a charge of +1 the defect was also relaxed from the structure and spin that it has in DD-RSH-CAM, which gave the state that counts, whose gain on relaxing is from there.", "With r²SCAN, VASP also relaxed the states that are stable or nearly so in a larger supercell, of 96 atoms whose images lie 13.9 Å apart, and corrected them likewise. That changed their energies by −0.12 eV at +1, +0.01 eV at 0, +0.01 eV at −1 and +0.03 eV at −2. In that cell they and the perfect crystal were last relaxed with four k-points in place of one, which by itself changed their energies by up to 0.13 eV, except that a state with a trapped or a widely spread carrier kept one, and takes that change from a state without it. HSE06 wasn't run in that cell, and its energies at those charges are given the same changes. A still larger cell might move a level by up to as much again, either way. Any other charge takes the change of the nearest one that was repeated without a trapped carrier. Where its own hole is spread and not trapped, that state takes the change of the one without it.", "As the Fermi level rises through the gap, the defect's charge goes from +1 to 0, then −1, then −2. (+1/0) lies 0.28 eV above the valence-band top and 1.40 eV below the conduction-band bottom. (0/−1) lies 0.63 eV above the valence-band top and 1.04 eV below the conduction-band bottom. (−1/−2) lies 0.77 eV above the valence-band top and 0.90 eV below the conduction-band bottom.", "Counting from the valence-band top, the study from r²SCAN's energies, in the same gap, has (+1/0) at 0.19 eV; (0/−1) at 0.57 eV; (−1/−2) at 0.87 eV.", "At a charge of −2, it has 4 As at 2.90 to 2.94 Å, 1 Al at 3.45 Å and 2 Ga at 3.48 to 3.52 Å, where Ga had 4 As at 2.46 Å, and lies 0.8 Å off the site, and one As atom has moved 1.3 Å away from the defect's site. At a charge of −1, with one unpaired electron and 59% of the atoms' spin on two As, it has 4 As at 2.85 to 3.02 Å, where Ga had 4 As at 2.46 Å, and lies 0.9 Å off the site, and 2 As atoms have moved 0.8 Å away from the defect's site. At a charge of 0, with two unpaired electrons and 58% of the atoms' spin on two As, it has 4 As at 2.87 to 3.00 Å, where Ga had 4 As at 2.46 Å, and lies 0.9 Å off the site, and 2 As atoms have moved 0.8 Å away from the defect's site. At a charge of +1, with one unpaired electron and 59% of the atoms' spin on one As, it has 4 As at 2.95 to 3.08 Å, 1 Al at 3.40 Å and 1 Ga at 3.47 Å, where Ga had 4 As at 2.46 Å, and lies 1.0 Å off the site, and one As atom has moved 1.2 Å away from the defect's site, and two As have formed a bond of 2.54 Å.", "The defect's own relaxation in HSE06 gained 0.05 eV at +4, 0.03 eV at +3, 0.01 eV at +2, 0.01 eV at +1, 0.01 eV at 0, 0.01 eV at −1 and 0.01 eV at −2.", "At a charge of −1 the defect can capture an electron from the conduction-band bottom, which frees 0.90 eV. The atoms then move, by 9.7 amu^½ Å in mass-weighted distance, and give 0.35 eV to phonons, so the emission peaks at 0.55 eV. Of that relaxation, 0.07 eV is the correction for the cell's size, mostly for the ions' polarisation beyond it. The motion and its forces are only those within the cell. Any error in HSE06's gap passes into these energies. So this capture's relaxation probably includes a step from one well to another, which one pair of parabolas doesn't describe, and no phonon energy, Huang–Rhys factor, barrier or width is given. This hybrid's light, as it's calculated here, wasn't checked against measurement.", "The charge −1 is stable by only 0.07 eV, which is within this method's error, so it may not be stable at all.", "The search can miss holes that are trapped on separate anions, and the hybrid was given a further start for them only where its notes say so, on one choice of atoms. So a state with several holes may lie lower than any here, by some tenths of an eV or more, which would move or add levels on the valence band's side."], "on DD-RSH-CAM": ["Our DFT code then relaxed the perfect cell and eleven of the defect's structures in DD-RSH-CAM, on the same lattice. The perfect cell's atoms moved by up to 0.01 Å, which gained 0.01 eV, and the defect's structures were given the same moves beforehand. The valence-band top and the gap of 1.89 eV are DD-RSH-CAM's by our DFT code for the crystal's own cell, whose atoms were relaxed likewise, but on a k-mesh and with its symmetry kept. That widened the gap by 0.01 eV. DD-RSH-CAM's share of exact exchange falls from 100% at short range to 9% at long range, which is the inverse of the crystal's electronic permittivity, and is half way between at 0.4 Å.", "At each structure's end our DFT code searched for a lower electronic state, with the net spin free. The atoms were held in that search, so it can miss a state that is lower only once they have moved. For the states that count it found none more than 0.03 eV lower.", "With r²SCAN, VASP also relaxed the states that are stable or nearly so in a larger supercell, of 96 atoms whose images lie 13.9 Å apart, and corrected them likewise. That changed their energies by −0.12 eV at +1, +0.01 eV at 0, +0.01 eV at −1 and +0.03 eV at −2. In that cell they and the perfect crystal were last relaxed with four k-points in place of one, which by itself changed their energies by up to 0.13 eV, except that a state with a trapped or a widely spread carrier kept one, and takes that change from a state without it. DD-RSH-CAM wasn't run in that cell, and its energies at those charges are given the same changes. A still larger cell might move a level by up to as much again, either way. Any other charge takes the change of the nearest one that was repeated without a trapped carrier. Where its own hole is spread and not trapped, that state takes the change of the one without it.", "As the Fermi level rises through the gap, the defect's charge goes from +1 to 0, then −1, then −2. (+1/0) lies 0.35 eV above the valence-band top and 1.54 eV below the conduction-band bottom. (0/−1) lies 0.66 eV above the valence-band top and 1.23 eV below the conduction-band bottom. (−1/−2) lies 0.84 eV above the valence-band top and 1.05 eV below the conduction-band bottom.", "Counting from the valence-band top, the study from r²SCAN's energies, in HSE06's gap of 1.7 eV, has (+1/0) at 0.19 eV; (0/−1) at 0.57 eV; (−1/−2) at 0.87 eV. That puts (+1/0) 1.49 eV, (0/−1) 1.10 eV and (−1/−2) 0.80 eV below HSE06's conduction-band bottom.", "At a charge of −2, it has 4 As at 2.89 to 2.92 Å, 1 Al at 3.44 Å and 2 Ga at 3.47 to 3.51 Å, where Ga had 4 As at 2.46 Å, and lies 0.9 Å off the site, and one As atom has moved 1.3 Å away from the defect's site. At a charge of −1, with one unpaired electron and 60% of the atoms' spin on two As, it has 4 As at 2.85 to 3.02 Å, where Ga had 4 As at 2.46 Å, and lies 0.9 Å off the site, and 2 As atoms have moved 0.8 Å away from the defect's site. At a charge of 0, with two unpaired electrons and 57% of the atoms' spin on two As, it has 4 As at 2.87 to 2.98 Å, where Ga had 4 As at 2.46 Å, and lies 0.9 Å off the site, and 2 As atoms have moved 0.8 Å away from the defect's site. At a charge of +1, with one unpaired electron and 58% of the atoms' spin on one As, it has 4 As at 2.93 to 3.06 Å, 1 Al at 3.40 Å and 1 Ga at 3.46 Å, where Ga had 4 As at 2.46 Å, and lies 1.1 Å off the site, and one As atom has moved 1.2 Å away from the defect's site, and two As have formed a bond of 2.54 Å.", "The defect's own relaxation in DD-RSH-CAM gained 0.03 eV at +4, 0.03 eV at +3, 0.02 eV at +2, 0.03 eV at +1, 0.01 eV at 0, 0.02 eV at −1 and 0.01 eV at −2.", "At a charge of −1 the defect can capture an electron from the conduction-band bottom, which frees 1.05 eV. The atoms then move, by 18.3 amu^½ Å in mass-weighted distance, and give 0.36 eV to phonons, so the emission peaks at 0.69 eV. Of that relaxation, 0.07 eV is the correction for the cell's size, mostly for the ions' polarisation beyond it. The motion and its forces are only those within the cell. Any error in DD-RSH-CAM's gap passes into these energies. So this capture's relaxation probably includes a step from one well to another, which one pair of parabolas doesn't describe, and no phonon energy, Huang–Rhys factor, barrier or width is given. This hybrid's light, as it's calculated here, wasn't checked against measurement.", "The charge −1 is stable by only 0.09 eV, which is within this method's error, so it may not be stable at all.", "The search can miss holes that are trapped on separate anions, and the hybrid was given a further start for them only where its notes say so, on one choice of atoms. So a state with several holes may lie lower than any here, by some tenths of an eV or more, which would move or add levels on the valence band's side."]}, "run_times": ["HSE06 single point, with a search for lower states, in our DFT code, 2 runs (48 atoms): 62 to 113 s each on 8 vCPUs (AMD EPYC).", "HSE06 relaxation, with a search for lower states, in our DFT code, 14 runs (48 atoms): 70 to 793 s each on 8 vCPUs (AMD EPYC, Intel Xeon).", "HSE06 band edges of the host in our DFT code (8 atoms): 5 s on 16 vCPUs (AMD EPYC).", "HSE06 relaxation of the host's own cell in our DFT code (8 atoms): 14 s on 8 vCPUs (AMD EPYC).", "HSE06 band edges of the host in our DFT code (8 atoms): 12 s on 8 vCPUs (AMD EPYC).", "DD-RSH-CAM single point, with a search for lower states, in our DFT code, 2 runs (48 atoms): 73 to 141 s each on 8 vCPUs (AMD EPYC).", "DD-RSH-CAM relaxation, with a search for lower states, in our DFT code, 13 runs (48 atoms): 105 to 1,406 s each on 8 vCPUs (AMD EPYC, Intel Xeon).", "DD-RSH-CAM band edges of the host in our DFT code (8 atoms): 8 s on 16 vCPUs (AMD EPYC).", "DD-RSH-CAM relaxation of the host's own cell in our DFT code (8 atoms): 29 s on 8 vCPUs (Intel Xeon).", "DD-RSH-CAM band edges of the host in our DFT code (8 atoms): 76 s on 8 vCPUs (Intel Xeon).", "HSE06 single point of a reference in our DFT code, 2 runs (1 to 4 atoms): 9 to 23 s each on 8 vCPUs (AMD EPYC).", "r²SCAN single point, with a search for lower states, in our DFT code, 5 runs (48 atoms): 27 to 171 s each on 8 vCPUs (AMD EPYC, Intel Xeon).", "r²SCAN single point of a reference in our DFT code, 2 runs (1 to 4 atoms): 4 to 6 s each on 8 vCPUs (AMD EPYC, Intel Xeon).", "G₀W₀ of the host in our DFT code (8 atoms): 9 s on 16 vCPUs (AMD EPYC).", "G₀W₀ of a doped supercell in our DFT code (48 atoms): 70 s on 16 vCPUs (AMD EPYC)."]}